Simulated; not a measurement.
{"formula": "ScOs2", "space_group": "P6_3/mmc", "property": "relaxed structure and ground state", "method": {"name": "r²SCAN", "program": "VASP 6.6.1", "in_general": "The crystal is relaxed with density functional theory in VASP, a plane-wave PAW code, using r²SCAN, a meta-GGA functional, with spin. DFT starts from a learned potential's guess (PET-MAD or PET-OMat) where that lies near the starting structure, and from the starting structure too where the guess goes far. A few collinear magnetic orders are tried wherever a moment survives, and the relaxation keeps the starting symmetry unless such an order lowers it. All this is at 0 K, for perfectly ordered crystals, without zero-point energy, spin–orbit coupling, a Hubbard U or long-range dispersion forces. VASP gives the energies, forces and stresses, and our own optimiser moves the atoms and the cell, with the stress corrected for the finite cutoff."}, "structure": {"cell": {"a": 5.188, "c": 8.499}, "sites": [["Sc", "4f", "1/3", "2/3", 0.0674], ["Os", "2a", 0, 0, 0], ["Os", "6h", 0.8264, 0.6528, 0.25]], "relaxed_in": "r²SCAN", "starting_structure": "a calculated one from the Materials Project", "before_relaxation": {"space_group": "P6_3/mmc", "cell": {"a": 5.177, "c": 8.597}, "sites": [["Sc", "4f", "1/3", "2/3", 0.067], ["Os", "2a", 0, 0, 0], ["Os", "6h", 0.8272, 0.6544, 0.25]]}}, "values": {"volume_Å3_per_atom": 16.51, "density_g_per_cm3": 14.26, "formation_energy_eV_per_atom": -0.426, "cohesive_energy_eV_per_atom": 7.12, "band_gap_eV": 0.0, "magnetic_order": "none"}, "notes_on_the_results": {"notes": ["Relaxed ScOs₂: space group P6_3/mmc, 12 atoms in the primitive cell, 16.51 Å³ per atom, 14.26 g/cm³", "Neighbours: Sc has 12 Os (6 at 3.02, 3 at 3.05 and 3 at 3.06 Å) and 4 Sc (1 at 3.10 and 3 at 3.21 Å). Os1 has 6 Os at 2.64 Å and 6 Sc at 3.05 Å [icosahedron]. Os2 has 6 Os (2 at 2.49, 2 at 2.64 and 2 at 2.70 Å) and 6 Sc (4 at 3.02 and 2 at 3.06 Å) [icosahedron].", "Formation energy: −0.426 eV per atom, from hcp Sc (space group P6_3/mmc, ferromagnetic in r²SCAN, unlike the real metal; the moments lower it by about 40 meV per atom) and hcp Os (space group P6_3/mmc).", "Cohesive energy: 7.12 eV per atom, from free atoms. The elements' own are Sc 4.02, Os 8.04. These all leave out spin–orbit coupling, which usually lowers a free atom's energy more than a bound one's, and so would probably lower the crystal's cohesive energy.", "Magnetism: no moments. No lower state came from starting with parallel or opposed spins.", "Band gap (r²SCAN): none, so it is a metal. The density of states at the Fermi level, averaged over about 0.1 eV, is 0.89 per eV per atom."]}, "run_times": {"this_calculation": ["VASP, r²SCAN single point, 9 runs (12 atoms): from 3.9 min (144 k-points, light settings) to 9.7 min (320 k-points) on 4 vCPUs, summing to 68 min.", "VASP, r²SCAN single point (12 atoms, 144 k-points, spin-polarised, light settings): 7.4 min on 16 vCPUs (AMD EPYC).", "The learned potential PET-OMat, finite-difference Hessian to precondition DFT's relaxation, 2 runs (12 atoms): 9 to 11 s each on 4 vCPUs (AMD EPYC).", "VASP, r²SCAN relaxation, 2 runs (12 atoms, 3 steps): 5.3 min (320 k-points) and 6.5 min (144 k-points) on 16 vCPUs.", "VASP, r²SCAN single point with band energies (12 atoms, 320 k-points, bands at 74 k-points): 5.7 min on 16 vCPUs (Intel Xeon).", "Together these used 11 vCPU-hours."]}}